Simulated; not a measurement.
{"property": "adsorption energy", "adsorbate": "triazole", "adsorbate_name": "1,2,4-triazole", "adsorbate_formula": "C2H3N3", "surface": "Ru(0001), with a full layer of H in fcc hollows", "series": ["Adsorption of aromatic rings on Ru(0001), with a full layer of H in fcc hollows, changing the ring", "Adsorption of triazole on Ru(0001), changing how the surface is ended"], "definition": "The energy of the slab with one adsorbate, less those of the relaxed clean slab and the free adsorbate, so that a negative one means binding. It has no zero-point, thermal or spin–orbit term.", "method": "Plane-wave PAW DFT, with a dipole correction and Gaussian smearing of 0.2 eV, extrapolated to none. r²SCAN+rVV10 relaxed the slabs at a cutoff of 570 eV with a shifted 2×2 mesh, and their energies are single points with a shifted 3×3 mesh. rev-vdW-DF2 and vdW-DF2 each relaxed the lowest structure and its references again, with no search of its own (so a looser form may be lower in it) and with the slab scaled to its own lattice, at 510 eV (570 for vdW-DF2). The free adsorbate is in a box, at Γ with 0.01 eV of smearing. The DFT code's cutoffs are the middle of a smooth edge, and its single points have its search for lower electronic states. The slab's runs have no spin.", "slab": "The slab was cut from the bulk crystal, with 4 atomic layers. The lowest 2 are held at the bulk's places. Its cell has 64 Ru and 16 H, and one adsorbate on one side, which is 0.99 per nm².", "search": "The learned potential PET-MAD with D3 and another learned potential proposed poses from 240 starts and 48 further moves. DFT took a few steps in 10 trials, and went on to relax 4. The search was for the whole molecule, and didn't look for its reactions, whose products may lie much lower. Starts were put in contact, so a barrier may lie between the gas and a structure here.", "known_errors": "This sort of face wasn't checked against measurements. On others r²SCAN+rVV10 mostly bound small adsorbates too strongly, with mean errors of 23% for atoms, radicals and CO on bare metals, 31% for other molecules there and 41% on bare conducting compounds. Against the RPA on its own structures, on Cu, Ru, Mo and TiN, r²SCAN+rVV10 bound molecules more strongly by 0.42 eV on average (44%, in 38 cases), and atoms and radicals by 0.45 eV (12%, in 17). rev-vdW-DF2 did so by 21% and 13%. In 70 random cases, two searches that were at least as thorough as this one differed by over 0.05 eV in five (by up to 1.2 eV, or about 50%), and in a sixth only one of them found a minimum with the molecule whole. So a lower structure is missed in a few per cent or more. In 25 cases, 1.3 to 2 times the area moved the energy by 0.02 eV on average (1%), and 0.19 at most. On ten metallic faces two more held layers moved CO's and O's energies by 0.06 eV on average (2%), and by 0.13 at most.", "adsorption_energy_eV": {"r²SCAN+rVV10": -0.46, "rev-vdW-DF2": -0.36, "vdW-DF2": -0.35}, "agreement": "The 3 functionals agree on the sign. They span 0.11 eV, or 24% of r²SCAN+rVV10's value.", "in_r²SCAN+rVV10": {"geometry": {"about": "A bond here is a distance within 0.4 Å of the sum of two covalent radii, or 0.3 Å with H.", "binding": "1 of its N is bonded to 1 Ru of the surface.", "bonds_to_the_surface": {"adsorbate N (which had bonds to 1 C and 1 N) to surface Ru (which had 3 H among its neighbours)": {"ang": [2.36], "bond_index_ICOBI": [0.21]}}, "height_of_its_lowest_N_over_the_outermost_Ru_ang": 2.49, "its_most_changed_bonds_free_and_adsorbed_ang": {"C–N": [[1.359, 1.349], [1.345, 1.338], [1.322, 1.327], [1.318, 1.322]], "N–H": [[1.006, 1.016]], "N–N": [[1.35, 1.347]]}, "angles_free_and_adsorbed_deg": {"at its bonded N": [[101.7], [103.3]]}, "largest_move_in_the_slab_but_for_H_ang": {"Ru": 0.13}, "shortest_distance_to_its_periodic_images_ang": 7.14}, "parts_of_the_energy_eV": {"straining_the_slab": 0.26, "straining_the_adsorbate": 0.02, "joining_the_two_in_those_shapes": -0.74}, "rVV10's_term_within_the_whole_eV": -0.34, "bader_charges_e": {"net_on_the_adsorbate's_atoms": 0.08, "at_its_closest_bonds_before_and_after": {"adsorbate N (which had bonds to 1 C and 1 N)": [-0.7, -0.75], "surface Ru (which had 3 H among its neighbours)": [0.21, 0.33]}}, "dipole_of_the_free_adsorbate_debye": 2.85, "work_function_clean_and_covered_eV": [5.08, 4.54], "d_band_centre_of_the_clean_site_from_the_fermi_level_eV": {"Ru": -1.82}, "other_relaxed_structures": [{"binding": "No atom of it is within bonding distance of the surface, and it has no ordinary hydrogen bond.", "energy_from_the_same_zero_eV": -0.45}], "structure": {"about": "In Å, from the slab's nearest atom, with z along the outward normal.", "cell_ang": [[10.788, 0.0, 0.0], [-5.394, 9.343, 0.0], [0.0, 0.0, 28.0]], "adsorbate": ["C 0.24 4.01 2.39", "N 0.22 3.53 3.64", "C -0.02 2.24 3.46", "N -0.15 1.97 2.16", "N 0.02 3.10 1.45", "H 0.42 5.05 2.14", "H -0.12 1.49 4.23", "H -0.33 1.10 1.66"], "nearest_atoms_of_the_slab": ["H 0.00 0.00 0.00", "H 0.01 4.83 -0.06", "H 1.53 2.21 -0.03", "H -1.52 2.20 -0.04", "Ru 0.01 3.10 -0.91", "Ru -1.35 0.74 -1.04", "H 1.37 6.99 0.00", "H -2.68 -0.03 0.00", "H 2.67 4.63 0.01", "Ru 1.36 0.75 -1.04", "Ru 1.37 5.44 -1.04", "H -1.35 6.99 -0.01", "H -2.67 4.63 0.01", "H 2.71 -0.03 0.00", "Ru -1.36 5.44 -1.04", "Ru 2.72 3.09 -1.04", "Ru -2.71 3.10 -1.04", "Ru 0.01 -1.58 -1.05"]}}, "as_the_other_functionals_relaxed_it": {"rev-vdW-DF2": {"lattice_longer_by_percent": 0.5, "bond_from_its_N_to_Ru_ang": 2.38}, "vdW-DF2": {"lattice_longer_by_percent": 3.6, "binding": "No atom of it is within bonding distance of the surface, and it has no ordinary hydrogen bond.", "distance_from_its_N_to_Ru_ang": 3.94}}, "orbital_levels_from_the_vacuum_eV": {"about": "An empty level within 1.2 eV of the vacuum is left out.", "r²SCAN+rVV10": {"free_adsorbate": {"highest_filled": -6.96}}}, "runs_below": "They are those on the slab with its adsorbate, and any that ran out of memory. The references' had like inputs, and are left out with their warnings. The first steps were stopped after six on purpose, which the DFT code can call a failure.", "run_times": ["relaxations with a learned potential, and not DFT (88 atoms): 30 s on one shared H100.", "search for poses with the learned potential PET-MAD-S 1.6.0 and D3 (88 atoms): 1,046 s on 16 vCPUs (AMD EPYC).", "r²SCAN+rVV10 first steps from several poses in the DFT code, 3 runs (88 atoms): 447 to 790 s each on 8 vCPUs (AMD EPYC).", "r²SCAN+rVV10 relaxation, 4 runs (88 atoms): 109 to 1,593 s each on 8 vCPUs (AMD EPYC, Intel Xeon).", "r²SCAN+rVV10 single point, 3 runs (88 atoms): 361 to 946 s each on 8 vCPUs (AMD EPYC, Intel Xeon).", "rev-vdW-DF2 relaxation (88 atoms): 456 s on 8 vCPUs (AMD EPYC).", "rev-vdW-DF2 single point (88 atoms): 192 s on 8 vCPUs (Intel Xeon).", "vdW-DF2 relaxation (88 atoms): 1,144 s on 8 vCPUs (AMD EPYC).", "vdW-DF2 single point (88 atoms): 268 s on 8 vCPUs (Intel Xeon)."]}